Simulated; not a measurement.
{"formula": "Mn3(AsO4)2", "space_group": "P2_1/c", "property": "relaxed structure and formation energy", "method": {"name": "r²SCAN+U (U = 1.7 eV on Mn)", "program": "dft", "known_error": "On oxides and halides with a U in our tests, it missed measured formation enthalpies by 0.03 eV per atom and volumes by 1% on average. Its competing phases and elements may have used any of our builds. Put on one zero, their energies agreed within 0.13 meV per atom in nine of ten, but about one magnetic run in fifty ended in another state."}, "notes": ["A learned potential took the relaxation's first steps, and DFT finished it. No distortion of lower symmetry was looked for, except any that an order of spins or orbitals brings, so the crystal may be unstable against one.", "The hull is built from a list of measured and predicted phases of these elements, in the same method. Most of those were relaxed by a learned potential and then loosely by DFT, which in a few left the potential's cell as it was.", "The energies of the metals with a U, and of O₂, F₂ and Cl₂, each have a shift that is fitted to measured formation enthalpies.", "A label such as Mn1 counts that element's sites, in the structure's order.", "The formation energy is relative to Mn's fitted energy, black As (not its usual form) and O₂'s fitted energy.", "A real form can lie above another if it is made at high pressure or temperature. DFT can also misrank two forms, as r²SCAN puts rutile above anatase, and hcp Co above bcc.", "In our tests on oxides of divalent Mn or Ni, the gap in r²SCAN with a U was mostly too narrow, by up to 1.8 eV.", "r²SCAN+U can choose the wrong magnetic order, or give one to a crystal that really has none."], "caution": "Some of these results are doubtful; see the notes after them.", "values": {"formation_energy_eV_per_atom": -1.809, "energy_above_hull_meV_per_atom": 10, "band_gap_eV": 2.08, "gap_is_direct": false, "least_direct_gap_eV": 2.46, "density_g_per_cm3": 4.29, "volume_Å3_per_atom": 13.17, "magnetic_order": "ferrimagnetic", "kind_of_order_is_decided_in_this_method": false, "net_moment_μB_per_formula_unit": 0.0, "dimensions_of_bonding": 3, "is_polar": false, "nearest_neighbours_Å": {"As–O": 1.68, "Mn–O": 1.99}, "neighbours": {"Mn1": "6 O at 2.10 to 2.51 Å", "Mn2 and Mn3": "5 O at 1.99 to 2.36 Å", "As1 and As2": "4 O at 1.68 to 1.70 Å [AsO₄ tetrahedron, angles 98 to 118°]", "O1, O2, O4, O7 and O8": "1 As at 1.68 to 1.70 Å and 2 Mn at 2.07 to 2.36 Å", "O3, O5 and O6": "1 As at 1.69 Å and 2 Mn (1 at 1.99 to 2.14 and 1 at 2.27 to 2.51 Å)"}, "shortest_distances_of_other_pairs_Å": {"Mn–Mn": 3.32}, "lowest_mixture_of_other_formulas": [{"formula": "Mn2As2O7", "space_group": "C2/m", "share_of_atoms": 0.677, "formation_energy_eV_per_atom": -1.753, "structure_is_from": "the Materials Project"}, {"formula": "Mn3O4", "space_group": "I4_1/amd", "share_of_atoms": 0.215, "formation_energy_eV_per_atom": -2.061}, {"formula": "MnAs2O4", "space_group": "C2", "share_of_atoms": 0.108, "formation_energy_eV_per_atom": -1.586, "structure_is_from": "our own calculations"}], "energy_above_that_mixture_meV_per_atom": -7}, "measured": ["Measured at an unlisted temperature: a = 9.113 Å, b = 11.766 Å, c = 6.420 Å and β = 98.73° (Weil and Kremer, Journal of Solid State Chemistry, 2016; COD 1560682). The relaxed volume is 0.7% larger. In the measured cell, the relaxed fractional coordinates put every atom within 0.04 Å of its measured place.", "Measured on Mn3(AsO4)2 (phase not stated): formation enthalpy -2366.3 kJ/mol (single crystal, 298.15 K).", "Measured on Mn3(AsO4)2 (phase not stated): formation enthalpy -1.8865 eV/atom (single crystal, 298.15 K).", "Measured: volume 13.09 Å³/atom (296 K, diffraction)."], "structure": {"cell": {"a": 9.11, "b": 11.818, "c": 6.437, "beta": 98.64}, "sites": [["Mn", "4e", 0.06, 0.1131, 0.1414], ["Mn", "4e", 0.2687, 0.0798, 0.6696], ["Mn", "4e", 0.3666, 0.6977, 0.6268], ["As", "4e", 0.0874, 0.6365, 0.8917], ["As", "4e", 0.3934, 0.0826, 0.1897], ["O", "4e", 0.0715, 0.2103, 0.606], ["O", "4e", 0.0753, 0.5655, 0.6608], ["O", "4e", 0.1204, 0.5606, 0.1161], ["O", "4e", 0.2312, 0.7258, 0.8792], ["O", "4e", 0.2604, 0.0827, 0.9768], ["O", "4e", 0.2866, 0.1183, 0.372], ["O", "4e", 0.4764, 0.5456, 0.7358], ["O", "4e", 0.4791, 0.6828, 0.3353]], "relaxed_in": "r²SCAN+U (U = 1.7 eV on Mn)", "before_relaxation": {"source": "a measured one from the Crystallography Open Database", "space_group": "P2_1/c", "cell": {"a": 9.113, "b": 11.766, "c": 6.42, "beta": 98.73}, "sites": [["Mn", "4e", 0.0614, 0.1137, 0.1413], ["Mn", "4e", 0.2718, 0.0798, 0.6697], ["Mn", "4e", 0.3635, 0.6965, 0.6271], ["As", "4e", 0.0872, 0.6362, 0.8923], ["As", "4e", 0.3943, 0.084, 0.1906], ["O", "4e", 0.071, 0.2092, 0.6023], ["O", "4e", 0.076, 0.5656, 0.6616], ["O", "4e", 0.1216, 0.5596, 0.1151], ["O", "4e", 0.2282, 0.727, 0.8798], ["O", "4e", 0.2631, 0.0835, 0.9772], ["O", "4e", 0.2889, 0.1209, 0.3725], ["O", "4e", 0.4751, 0.545, 0.7377], ["O", "4e", 0.4766, 0.6824, 0.3337]]}}, "notes_on_the_results": {"notes": ["Through its 6 O, Mn1 shares edges with 1 Mn and 1 As, and corners with 4 Mn (Mn–O–Mn 114 to 133°) and 4 As. Through its 5 O, Mn2 shares corners with 5 Mn (Mn–O–Mn 110 to 133°) and 5 As. Through its 5 O, Mn3 shares edges with 2 Mn, and corners with 1 Mn (Mn–O–Mn 110°) and 5 As. Through its 4 O, As1 shares corners with 8 Mn. Through its 4 O, As2 shares an edge with 1 Mn, and corners with 6 Mn.", "The crystal lies 10 meV per atom above another structure of this formula, a measured one (COD 1560681) in space group P2_1/c too but with its atoms arranged differently. That structure has a formation energy of −1.819 eV per atom and 13.1 Å³ per atom, and is listed with 26 atoms in its primitive cell. On its own mesh of k-points, that structure's gap is 2.1 eV in r²SCAN+U (a full calculation may find another magnetic order, and a gap that differs by about 1 eV).", "The relaxed crystal is itself among the listed phases, and the Materials Project or the COD lists a sample in its space group.", "The magnetic order is undecided, since the lowest states are too close to rank with confidence.", "The gap depends on the order: in r²SCAN+U and on the same k-points, another state, with a net moment of 5.0 μB per formula unit, has a gap that is 0.12 eV narrower.", "Occupations of the d shells' natural orbitals, out of 1 for each spin, with U = 1.7 eV on Mn: Mn1, majority 1.00 × 3, 0.99, 0.98 and minority 0.09, 0.06, 0.03 × 2, 0.02; Mn2, majority 1.00 × 3, 0.99, 0.97 and minority 0.10, 0.05, 0.04, 0.03, 0.02; Mn3, majority 1.00 × 2, 0.99 × 3 and minority 0.09, 0.06, 0.04, 0.02 × 2.", "The band gap runs from the top of the valence bands at the zone-boundary point k = (0, 0, 0.5) in the spin of the negative moments to the bottom of the conduction bands at Γ in the other. The least direct gap within one spin lies at Γ. Here k is in the reciprocal axes of the conventional cell."]}, "run_times": {"relaxation_and_ground_state": ["The learned potential PET-OMat, first guess at the structure, which DFT may not use (52 atoms): 12 s on 4 vCPUs (AMD EPYC).", "r²SCAN+U single point, 75 runs (spin-polarised): from 16 s (52 atoms, 20 k-points, light settings) to 2.2 min (104 atoms, 36 k-points) on 16 vCPUs (AMD EPYC), summing to 39 min.", "r²SCAN+U relaxation (52 atoms, 20 k-points, spin-polarised, 8 steps): 58 s on 16 vCPUs (AMD EPYC).", "r²SCAN+U single point with band energies, 2 runs (52 atoms, 72 k-points, spin-polarised): 2.1 min (bands at 20 k-points) and 2.9 min (bands at 65 k-points) on 16 vCPUs (AMD EPYC).", "Together these used 12 vCPU-hours."]}}